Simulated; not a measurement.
{"material": "amorphous Lu₀.₇Al₀.₃O₁.₅ on 4H-SiC", "family": "amorphous insulators on GaN and silicon carbide", "design": {"channel": "4H-SiC", "host": "Lu", "guest": "Al", "share": 0.3, "nitrogen": 0}, "what": "one periodic stack of amorphous Lu₀.₇Al₀.₃O₁.₅ and 4H-SiC(0001), with two interfaces", "formula": "Al12Lu28C120H24O72Si120", "method": "Quenched from the melt with the learned potential PET-MAD, and partly relaxed in r²SCAN with the channel's inner planes held. The barriers use this stack's line-up, HSE06 edges for the channel, and dielectric-dependent PBE0 edges for the vibrating glass. The channel is two mirrored halves, whose backs are capped with hydrogen and face each other across a gap.", "check_against_measurements": {"summary": "Barriers for holes were compared with 18 photoemission values from three groups, mostly of simple oxides on GaN. A change of insulator within one group's values was 0.63 eV off, against 1.03 eV for predicting no change, but among the metal oxides alone it was hardly better than predicting no change. Barriers for electrons failed the same check (1.6 eV off, no better than no change), and oxynitrides, the interface's own dipole and the other properties are unchecked.", "properties": {"barrier for holes": {"bar": "missed, with an error in a change of 0.63 eV, where 0.5 was allowed and predicting no change gives 1.03", "least_change_taken_as_resolved": "0.65 eV"}}, "failed": {"barrier for electrons": "an error in a change of 1.63 eV, against a bar of 0.50 and 1.60 for predicting no change"}}, "known_limit": "Against 12 measured cases on GaN and SiC, ten of this method's conduction edges were within about 0.8 eV, as often high as low. MgO's was about 3 eV too low, and that of an oxide of Al and Ti 1.5 eV too high. So a change in the barrier for electrons between insulators was no better than predicting none.", "caveats": ["By our own rule, a cell is partly crystallised if its cations' strongest Bragg peak is over half a perfect crystal's. Glassy ones have 0.15 to 0.4 of it, and some lie between.", "The hybrid's gaps of these glasses can miss those of real films by about 2 eV either way. Silica's is 9.9 eV against a measured 8.9 (Afanas'ev and Stesmans, 2000), and MgO's barriers on GaN are 2.3 eV for holes and 0.1 for electrons, against a measured 1.2 and 2.8 (Supardan and colleagues, 2019)."], "quench_ps": 13.8, "partly_crystallised": false, "strongest_bragg_peak_of_the_cations": 0.228, "barriers_ev": {"electrons": 0.673, "holes": 2.327}, "r2scan_gap_at_one_k_point_ev": 2.517, "largest_force_left_ev_angstrom": 0.541, "structure_from_learned_potential": {"lattice_angstrom": [[9.228, 5.328, 0.0], [-9.228, 5.328, 0.0], [0.0, 0.0, 44.864]], "sites_fractional": [["Si", 0.0074, 0.5043, 0.6111], ["Si", 0.1708, 0.8419, 0.6125], ["Si", 0.0065, 0.0046, 0.6139], ["Si", 0.1637, 0.3311, 0.6118], ["Si", 0.337, 0.6685, 0.6114], ["Si", 0.3348, 0.169, 0.6107], ["Si", 0.507, 0.5066, 0.6109], ["Si", 0.6706, 0.8392, 0.6093], ["Si", 0.4993, 0.9997, 0.6095], ["Si", 0.6685, 0.3349, 0.6099], ["Si", 0.8364, 0.6655, 0.6106], ["Si", 0.8342, 0.171, 0.6108], ["C", 0.1719, 0.674, 0.5978], ["C", 0.3343, 0.0031, 0.5964], ["C", 0.1678, 0.1676, 0.5973], ["C", 0.3346, 0.4999, 0.5983], ["C", 0.5012, 0.834, 0.5962], ["C", 0.5016, 0.3367, 0.5972], ["C", 0.6717, 0.6704, 0.5961], ["C", 0.8405, 0.0059, 0.5978], ["C", 0.6667, 0.1674, 0.5964], ["C", 0.8377, 0.501, 0.5968], ["C", 0.0024, 0.8366, 0.5986], ["C", 0.0017, 0.336, 0.5967], ["Si", 0.1677, 0.6685, 0.5552], ["Si", 0.333, 0.0001, 0.5546], ["Si", 0.1662, 0.1665, 0.5551], ["Si", 0.3333, 0.4997, 0.5553], ["Si", 0.4997, 0.833, 0.5544], ["Si", 0.4999, 0.3339, 0.5548], ["Si", 0.6674, 0.667, 0.5544], ["Si", 0.8356, 0.0013, 0.5551], ["Si", 0.6667, 0.1668, 0.5545], ["Si", 0.8342, 0.5001, 0.5547], ["Si", 0.0005, 0.8343, 0.5554], ["Si", 0.0002, 0.3337, 0.5548], ["C", 0.1667, 0.5, 0.5408], ["C", 0.3333, 0.8333, 0.5408], ["C", 0.1667, 1.0, 0.5408], ["C", 0.3333, 0.3333, 0.5408], ["C", 0.5, 0.6667, 0.5408], ["C", 0.5, 0.1667, 0.5408], ["C", 0.6667, 0.5, 0.5408], ["C", 0.8333, 0.8333, 0.5408], ["C", 0.6667, 1.0, 0.5408], ["C", 0.8333, 0.3333, 0.5408], ["C", 0.0, 0.6667, 0.5408], ["C", 0.0, 0.1667, 0.5408], ["Si", 0.1667, 0.5, 0.4986], ["Si", 0.3333, 0.8333, 0.4986], ["Si", 0.1667, 1.0, 0.4986], ["Si", 0.3333, 0.3333, 0.4986], ["Si", 0.5, 0.6667, 0.4986], ["Si", 0.5, 0.1667, 0.4986], ["Si", 0.6667, 0.5, 0.4986], ["Si", 0.8333, 0.8333, 0.4986], ["Si", 0.6667, 1.0, 0.4986], ["Si", 0.8333, 0.3333, 0.4986], ["Si", 0.0, 0.6667, 0.4986], ["Si", 0.0, 0.1667, 0.4986], ["C", 0.1667, 0.6667, 0.4845], ["C", 0.3333, 0.0, 0.4845], ["C", 0.1667, 0.1667, 0.4845], ["C", 0.3333, 0.5, 0.4845], ["C", 0.5, 0.8333, 0.4845], ["C", 0.5, 0.3333, 0.4845], ["C", 0.6667, 0.6667, 0.4845], ["C", 0.8333, 0.0, 0.4845], ["C", 0.6667, 0.1667, 0.4845], ["C", 0.8333, 0.5, 0.4845], ["C", 0.0, 0.8333, 0.4845], ["C", 0.0, 0.3333, 0.4845], ["Si", 0.1667, 0.6667, 0.4425], ["Si", 0.3333, 0.0, 0.4425], ["Si", 0.1667, 0.1667, 0.4425], ["Si", 0.3333, 0.5, 0.4425], ["Si", 0.5, 0.8333, 0.4425], ["Si", 0.5, 0.3333, 0.4425], ["Si", 0.6667, 0.6667, 0.4425], ["Si", 0.8333, 0.0, 0.4425], ["Si", 0.6667, 0.1667, 0.4425], ["Si", 0.8333, 0.5, 0.4425], ["Si", 0.0, 0.8333, 0.4425], ["Si", 0.0, 0.3333, 0.4425], ["C", 1.0, 0.5, 0.4286], ["C", 0.1667, 0.8333, 0.4286], ["C", 0.0, 0.0, 0.4286], ["C", 0.1667, 0.3333, 0.4286], ["C", 0.3333, 0.6667, 0.4286], ["C", 0.3333, 0.1667, 0.4286], ["C", 0.5, 0.5, 0.4286], ["C", 0.6667, 0.8333, 0.4286], ["C", 0.5, 1.0, 0.4286], ["C", 0.6667, 0.3333, 0.4286], ["C", 0.8333, 0.6667, 0.4286], ["C", 0.8333, 0.1667, 0.4286], ["Si", 1.0, 0.5, 0.3863], ["Si", 0.1667, 0.8333, 0.3863], ["Si", 0.0, 0.0, 0.3863], ["Si", 0.1667, 0.3333, 0.3863], ["Si", 0.3333, 0.6667, 0.3863], ["Si", 0.3333, 0.1667, 0.3863], ["Si", 0.5, 0.5, 0.3863], ["Si", 0.6667, 0.8333, 0.3863], ["Si", 0.5, 1.0, 0.3863], ["Si", 0.6667, 0.3333, 0.3863], ["Si", 0.8333, 0.6667, 0.3863], ["Si", 0.8333, 0.1667, 0.3863], ["C", 0.1667, 0.6667, 0.3723], ["C", 0.3333, 0.0, 0.3723], ["C", 0.1667, 0.1667, 0.3723], ["C", 0.3333, 0.5, 0.3723], ["C", 0.5, 0.8333, 0.3723], ["C", 0.5, 0.3333, 0.3723], ["C", 0.6667, 0.6667, 0.3723], ["C", 0.8333, 0.0, 0.3723], ["C", 0.6667, 0.1667, 0.3723], ["C", 0.8333, 0.5, 0.3723], ["C", 0.0, 0.8333, 0.3723], ["C", 0.0, 0.3333, 0.3723], ["H", 0.1667, 0.6667, 0.3484], ["H", 0.3333, 0.0, 0.3484], ["H", 0.1667, 0.1667, 0.3484], ["H", 0.3333, 0.5, 0.3484], ["H", 0.5, 0.8333, 0.3484], ["H", 0.5, 0.3333, 0.3484], ["H", 0.6667, 0.6667, 0.3484], ["H", 0.8333, 0.0, 0.3484], ["H", 0.6667, 0.1667, 0.3484], ["H", 0.8333, 0.5, 0.3484], ["H", 0.0, 0.8333, 0.3484], ["H", 0.0, 0.3333, 0.3484], ["Si", 0.9997, 0.5023, 0.0014], ["Si", 0.1629, 0.8337, 0.0005], ["Si", 0.0019, 0.0027, 0.9994], ["Si", 0.1676, 0.3345, 0.0039], ["Si", 0.3302, 0.6701, 0.9991], ["Si", 0.3313, 0.1729, 0.0012], ["Si", 0.4975, 0.5007, 0.0009], ["Si", 0.6672, 0.8316, 0.9983], ["Si", 0.501, 0.0029, 0.9994], ["Si", 0.6653, 0.3354, 0.9991], ["Si", 0.8367, 0.6718, 0.9987], ["Si", 0.8284, 0.1636, 0.0003], ["C", 0.1664, 0.6689, 0.0144], ["C", 0.3323, 0.0025, 0.0127], ["C", 0.1651, 0.167, 0.0157], ["C", 0.3337, 0.5061, 0.0146], ["C", 0.4999, 0.8341, 0.0125], ["C", 0.4998, 0.3359, 0.0147], ["C", 0.6671, 0.6669, 0.0132], ["C", 0.832, 0.9982, 0.0132], ["C", 0.6648, 0.1682, 0.0141], ["C", 0.8333, 0.5027, 0.0131], ["C", 0.9999, 0.8358, 0.0143], ["C", 0.9974, 0.3336, 0.0142], ["Si", 0.1668, 0.6671, 0.0565], ["Si", 0.3333, 0.0006, 0.0558], ["Si", 0.1662, 0.166, 0.057], ["Si", 0.334, 0.502, 0.0566], ["Si", 0.5003, 0.8334, 0.0556], ["Si", 0.5002, 0.3338, 0.0564], ["Si", 0.6671, 0.6669, 0.0557], ["Si", 0.8328, 0.9991, 0.0557], ["Si", 0.6661, 0.1668, 0.056], ["Si", 0.833, 0.5005, 0.0558], ["Si", 0.9997, 0.8337, 0.0561], ["Si", 0.9989, 0.3331, 0.0565], ["C", 0.1667, 0.5, 0.07], ["C", 0.3333, 0.8333, 0.07], ["C", 0.1667, 1.0, 0.07], ["C", 0.3333, 0.3333, 0.07], ["C", 0.5, 0.6667, 0.07], ["C", 0.5, 0.1667, 0.07], ["C", 0.6667, 0.5, 0.07], ["C", 0.8333, 0.8333, 0.07], ["C", 0.6667, 1.0, 0.07], ["C", 0.8333, 0.3333, 0.07], ["C", 0.0, 0.6667, 0.07], ["C", 0.0, 0.1667, 0.07], ["Si", 0.1667, 0.5, 0.1122], ["Si", 0.3333, 0.8333, 0.1122], ["Si", 0.1667, 1.0, 0.1122], ["Si", 0.3333, 0.3333, 0.1122], ["Si", 0.5, 0.6667, 0.1122], ["Si", 0.5, 0.1667, 0.1122], ["Si", 0.6667, 0.5, 0.1122], ["Si", 0.8333, 0.8333, 0.1122], ["Si", 0.6667, 1.0, 0.1122], ["Si", 0.8333, 0.3333, 0.1122], ["Si", 0.0, 0.6667, 0.1122], ["Si", 0.0, 0.1667, 0.1122], ["C", 0.1667, 0.6667, 0.1263], ["C", 0.3333, 0.0, 0.1263], ["C", 0.1667, 0.1667, 0.1263], ["C", 0.3333, 0.5, 0.1263], ["C", 0.5, 0.8333, 0.1263], ["C", 0.5, 0.3333, 0.1263], ["C", 0.6667, 0.6667, 0.1263], ["C", 0.8333, 0.0, 0.1263], ["C", 0.6667, 0.1667, 0.1263], ["C", 0.8333, 0.5, 0.1263], ["C", 0.0, 0.8333, 0.1263], ["C", 0.0, 0.3333, 0.1263], ["Si", 0.1667, 0.6667, 0.1684], ["Si", 0.3333, 0.0, 0.1684], ["Si", 0.1667, 0.1667, 0.1684], ["Si", 0.3333, 0.5, 0.1684], ["Si", 0.5, 0.8333, 0.1684], ["Si", 0.5, 0.3333, 0.1684], ["Si", 0.6667, 0.6667, 0.1684], ["Si", 0.8333, 0.0, 0.1684], ["Si", 0.6667, 0.1667, 0.1684], ["Si", 0.8333, 0.5, 0.1684], ["Si", 0.0, 0.8333, 0.1684], ["Si", 0.0, 0.3333, 0.1684], ["C", 1.0, 0.5, 0.1823], ["C", 0.1667, 0.8333, 0.1823], ["C", 0.0, 0.0, 0.1823], ["C", 0.1667, 0.3333, 0.1823], ["C", 0.3333, 0.6667, 0.1823], ["C", 0.3333, 0.1667, 0.1823], ["C", 0.5, 0.5, 0.1823], ["C", 0.6667, 0.8333, 0.1823], ["C", 0.5, 1.0, 0.1823], ["C", 0.6667, 0.3333, 0.1823], ["C", 0.8333, 0.6667, 0.1823], ["C", 0.8333, 0.1667, 0.1823], ["Si", 1.0, 0.5, 0.2245], ["Si", 0.1667, 0.8333, 0.2245], ["Si", 0.0, 0.0, 0.2245], ["Si", 0.1667, 0.3333, 0.2245], ["Si", 0.3333, 0.6667, 0.2245], ["Si", 0.3333, 0.1667, 0.2245], ["Si", 0.5, 0.5, 0.2245], ["Si", 0.6667, 0.8333, 0.2245], ["Si", 0.5, 1.0, 0.2245], ["Si", 0.6667, 0.3333, 0.2245], ["Si", 0.8333, 0.6667, 0.2245], ["Si", 0.8333, 0.1667, 0.2245], ["C", 0.1667, 0.6667, 0.2385], ["C", 0.3333, 0.0, 0.2385], ["C", 0.1667, 0.1667, 0.2385], ["C", 0.3333, 0.5, 0.2385], ["C", 0.5, 0.8333, 0.2385], ["C", 0.5, 0.3333, 0.2385], ["C", 0.6667, 0.6667, 0.2385], ["C", 0.8333, 0.0, 0.2385], ["C", 0.6667, 0.1667, 0.2385], ["C", 0.8333, 0.5, 0.2385], ["C", 0.0, 0.8333, 0.2385], ["C", 0.0, 0.3333, 0.2385], ["H", 0.1667, 0.6667, 0.2624], ["H", 0.3333, 0.0, 0.2624], ["H", 0.1667, 0.1667, 0.2624], ["H", 0.3333, 0.5, 0.2624], ["H", 0.5, 0.8333, 0.2624], ["H", 0.5, 0.3333, 0.2624], ["H", 0.6667, 0.6667, 0.2624], ["H", 0.8333, 0.0, 0.2624], ["H", 0.6667, 0.1667, 0.2624], ["H", 0.8333, 0.5, 0.2624], ["H", 0.0, 0.8333, 0.2624], ["H", 0.0, 0.3333, 0.2624], ["O", 0.3344, 0.6643, 0.6483], ["Lu", 0.5522, 0.8462, 0.8425], ["O", 0.6735, 0.837, 0.6452], ["Lu", 0.3231, 0.8212, 0.6758], ["O", 0.0963, 0.1825, 0.721], ["Lu", 0.203, 0.4857, 0.6803], ["O", 0.7723, 0.2186, 0.8324], ["O", 0.4423, 0.3442, 0.9144], ["O", 0.8289, 0.1635, 0.9643], ["O", 0.0469, 0.0485, 0.8957], ["O", 0.5351, 0.7463, 0.7392], ["O", 0.1117, 0.6513, 0.9065], ["Lu", 0.9369, 0.9062, 0.859], ["O", 0.325, 0.3495, 0.8142], ["O", 0.1807, 0.8688, 0.65], ["O", 0.1045, 0.5926, 0.8345], ["Lu", 0.3436, 0.9771, 0.8732], ["Lu", 0.9611, 0.151, 0.6809], ["O", 0.2841, 0.9938, 0.9172], ["O", 0.7373, 0.7525, 0.6963], ["O", 0.1482, 0.8131, 0.9636], ["Lu", 0.0539, 0.6877, 0.7348], ["O", 0.2762, 0.4333, 0.754], ["O", 0.4094, 0.9228, 0.8317], ["O", 0.3921, 0.6316, 0.8489], ["Lu", 0.2258, 0.4821, 0.8179], ["O", 0.8393, 0.5703, 0.7184], ["O", 0.7699, 0.7203, 0.832], ["Al", 0.4877, 0.2989, 0.879], ["O", 0.5049, 0.6611, 0.9117], ["O", 0.7865, 0.9893, 0.8568], ["O", 0.3118, 0.6668, 0.7874], ["O", 0.6658, 0.3349, 0.6464], ["Lu", 0.8741, 0.1069, 0.8114], ["Lu", 0.0443, 0.9983, 0.7505], ["Al", 0.2183, 0.2039, 0.8361], ["O", 0.5023, 0.002, 0.9626], ["O", 0.1786, 0.3355, 0.9679], ["O", 0.8253, 0.6538, 0.6476], ["Lu", 0.3801, 0.4975, 0.8824], ["O", 0.8442, 0.6856, 0.9624], ["Al", 0.6916, 0.6988, 0.6611], ["Lu", 0.0016, 0.3237, 0.9426], ["O", 0.6579, 0.8146, 0.9613], ["O", 0.5707, 0.2038, 0.8904], ["O", 0.0215, 0.5127, 0.6473], ["O", 0.5346, 0.5268, 0.6478], ["Lu", 0.8773, 0.4265, 0.8127], ["O", 0.3488, 0.4182, 0.6968], ["Lu", 0.6665, 0.6342, 0.9338], ["Lu", 0.7323, 0.1463, 0.8758], ["Lu", 0.0326, 0.3239, 0.7496], ["O", 0.4662, 0.9625, 0.7075], ["O", 0.0178, 0.0074, 0.9636], ["Lu", 0.7203, 0.3603, 0.7451], ["O", 0.0208, 0.3317, 0.8003], ["O", 0.8932, 0.0939, 0.7638], ["O", 0.1811, 0.8667, 0.767], ["Al", 0.2941, 0.2943, 0.7274], ["O", 0.5495, 0.5975, 0.7833], ["O", 0.1685, 0.3133, 0.8586], ["O", 0.1419, 0.3172, 0.6479], ["O", 0.6549, 0.3316, 0.9633], ["Al", 0.0769, 0.2228, 0.8907], ["O", 0.2057, 0.3543, 0.9158], ["O", 0.1911, 0.657, 0.7066], ["O", 0.6609, 0.2981, 0.6991], ["O", 0.3219, 0.1534, 0.7016], ["O", 0.8249, 0.1711, 0.6472], ["Lu", 0.5075, 0.8381, 0.9325], ["O", 0.8166, 0.7206, 0.8941], ["Al", 0.4089, 0.6179, 0.7627], ["O", 0.5816, 0.1283, 0.757], ["O", 0.4879, 0.9869, 0.6457], ["Al", 0.324, 0.3424, 0.9445], ["Al", 0.0485, 0.645, 0.8683], ["O", 0.8434, 0.7923, 0.7664], ["Lu", 0.3656, 0.0418, 0.7381], ["O", 0.0164, 0.5108, 0.9638], ["Al", 0.1501, 0.6687, 0.9447], ["Lu", 0.4848, 0.3362, 0.678], ["Lu", 0.6805, 0.6452, 0.7339], ["Al", 0.7168, 0.7488, 0.796], ["O", 0.9897, 0.3585, 0.7016], ["O", 0.9285, 0.2448, 0.8995], ["O", 0.862, 0.5294, 0.8587], ["Lu", 0.0619, 0.908, 0.9291], ["O", 0.5641, 0.4731, 0.8652], ["O", 0.5308, 0.402, 0.7361], ["O", 0.7693, 0.0619, 0.706], ["O", 0.6744, 0.8898, 0.8007], ["O", 0.1109, 0.9056, 0.7101], ["Lu", 0.475, 0.3663, 0.7829], ["Al", 0.7467, 0.6007, 0.8617], ["Lu", 0.4852, 0.1665, 0.9368], ["O", 0.3293, 0.164, 0.6474], ["O", 0.3307, 0.1941, 0.9646], ["Lu", 0.6567, 0.9758, 0.7454], ["O", 0.5294, 0.9368, 0.8891], ["O", 0.6869, 0.4085, 0.7915], ["Lu", 0.8521, 0.4763, 0.6765], ["O", 0.2817, 0.1734, 0.7596], ["O", 0.9513, 0.4765, 0.7624], ["O", 0.0527, 0.0597, 0.8239], ["O", 0.1142, 0.8315, 0.8594], ["Al", 0.1808, 0.0169, 0.674], ["O", 0.0284, 0.015, 0.6518], ["Lu", 0.6437, 0.1134, 0.6782], ["O", 0.3141, 0.6818, 0.961], ["O", 0.3389, 0.1716, 0.8578], ["O", 0.4804, 0.4925, 0.9642], ["Lu", 0.2286, 0.79, 0.807]]}, "structure_after_r2scan": {"lattice_angstrom": [[9.228, 5.328, 0.0], [-9.228, 5.328, 0.0], [0.0, 0.0, 44.864]], "sites_fractional": [["Si", 0.0024, 0.5033, 0.6122], ["Si", 0.1705, 0.8405, 0.612], ["Si", 0.0069, 0.0037, 0.6139], ["Si", 0.1624, 0.3312, 0.6115], ["Si", 0.3348, 0.6667, 0.6111], ["Si", 0.334, 0.1685, 0.6109], ["Si", 0.4983, 0.4996, 0.6081], ["Si", 0.6684, 0.8367, 0.6105], ["Si", 0.4997, 0.0005, 0.6099], ["Si", 0.6667, 0.3361, 0.6099], ["Si", 0.8356, 0.6679, 0.6086], ["Si", 0.834, 0.1697, 0.6112], ["C", 0.1691, 0.6714, 0.5982], ["C", 0.3344, 0.0027, 0.5966], ["C", 0.1671, 0.1675, 0.5974], ["C", 0.3302, 0.4988, 0.5969], ["C", 0.5008, 0.8337, 0.5967], ["C", 0.4992, 0.3333, 0.5961], ["C", 0.6677, 0.6689, 0.5957], ["C", 0.8383, 0.003, 0.5984], ["C", 0.6669, 0.1681, 0.5969], ["C", 0.8357, 0.5013, 0.5964], ["C", 0.0031, 0.8373, 0.5979], ["C", 0.9997, 0.3359, 0.5971], ["Si", 0.167, 0.6678, 0.5554], ["Si", 0.3332, 0.0002, 0.5548], ["Si", 0.1662, 0.1664, 0.5552], ["Si", 0.332, 0.4995, 0.5548], ["Si", 0.4999, 0.833, 0.5548], ["Si", 0.4994, 0.3326, 0.5544], ["Si", 0.6668, 0.6672, 0.5542], ["Si", 0.8351, 0.0007, 0.5555], ["Si", 0.6668, 0.1669, 0.5548], ["Si", 0.834, 0.4998, 0.5546], ["Si", 0.0011, 0.8348, 0.5551], ["Si", 0.9997, 0.3339, 0.5551], ["C", 0.1667, 0.5, 0.5408], ["C", 0.3333, 0.8333, 0.5408], ["C", 0.1667, 1.0, 0.5408], ["C", 0.3333, 0.3333, 0.5408], ["C", 0.5, 0.6667, 0.5408], ["C", 0.5, 0.1667, 0.5408], ["C", 0.6667, 0.5, 0.5408], ["C", 0.8333, 0.8333, 0.5408], ["C", 0.6667, 1.0, 0.5408], ["C", 0.8333, 0.3333, 0.5408], ["C", 0.0, 0.6667, 0.5408], ["C", 0.0, 0.1667, 0.5408], ["Si", 0.1667, 0.5, 0.4986], ["Si", 0.3333, 0.8333, 0.4986], ["Si", 0.1667, 1.0, 0.4986], ["Si", 0.3333, 0.3333, 0.4986], ["Si", 0.5, 0.6667, 0.4986], ["Si", 0.5, 0.1667, 0.4986], ["Si", 0.6667, 0.5, 0.4986], ["Si", 0.8333, 0.8333, 0.4986], ["Si", 0.6667, 1.0, 0.4986], ["Si", 0.8333, 0.3333, 0.4986], ["Si", 0.0, 0.6667, 0.4986], ["Si", 0.0, 0.1667, 0.4986], ["C", 0.1667, 0.6667, 0.4845], ["C", 0.3333, 0.0, 0.4845], ["C", 0.1667, 0.1667, 0.4845], ["C", 0.3333, 0.5, 0.4845], ["C", 0.5, 0.8333, 0.4845], ["C", 0.5, 0.3333, 0.4845], ["C", 0.6667, 0.6667, 0.4845], ["C", 0.8333, 0.0, 0.4845], ["C", 0.6667, 0.1667, 0.4845], ["C", 0.8333, 0.5, 0.4845], ["C", 0.0, 0.8333, 0.4845], ["C", 0.0, 0.3333, 0.4845], ["Si", 0.1667, 0.6667, 0.4425], ["Si", 0.3333, 0.0, 0.4425], ["Si", 0.1667, 0.1667, 0.4425], ["Si", 0.3333, 0.5, 0.4425], ["Si", 0.5, 0.8333, 0.4425], ["Si", 0.5, 0.3333, 0.4425], ["Si", 0.6667, 0.6667, 0.4425], ["Si", 0.8333, 0.0, 0.4425], ["Si", 0.6667, 0.1667, 0.4425], ["Si", 0.8333, 0.5, 0.4425], ["Si", 0.0, 0.8333, 0.4425], ["Si", 0.0, 0.3333, 0.4425], ["C", 1.0, 0.5, 0.4286], ["C", 0.1667, 0.8333, 0.4286], ["C", 0.0, 0.0, 0.4286], ["C", 0.1667, 0.3333, 0.4286], ["C", 0.3333, 0.6667, 0.4286], ["C", 0.3333, 0.1667, 0.4286], ["C", 0.5, 0.5, 0.4286], ["C", 0.6667, 0.8333, 0.4286], ["C", 0.5, 1.0, 0.4286], ["C", 0.6667, 0.3333, 0.4286], ["C", 0.8333, 0.6667, 0.4286], ["C", 0.8333, 0.1667, 0.4286], ["Si", 1.0, 0.5, 0.3863], ["Si", 0.1667, 0.8333, 0.3863], ["Si", 0.0, 0.0, 0.3863], ["Si", 0.1667, 0.3333, 0.3863], ["Si", 0.3333, 0.6667, 0.3863], ["Si", 0.3333, 0.1667, 0.3863], ["Si", 0.5, 0.5, 0.3863], ["Si", 0.6667, 0.8333, 0.3863], ["Si", 0.5, 1.0, 0.3863], ["Si", 0.6667, 0.3333, 0.3863], ["Si", 0.8333, 0.6667, 0.3863], ["Si", 0.8333, 0.1667, 0.3863], ["C", 0.1667, 0.6667, 0.3723], ["C", 0.3333, 0.0, 0.3723], ["C", 0.1667, 0.1667, 0.3723], ["C", 0.3333, 0.5, 0.3723], ["C", 0.5, 0.8333, 0.3723], ["C", 0.5, 0.3333, 0.3723], ["C", 0.6667, 0.6667, 0.3723], ["C", 0.8333, 0.0, 0.3723], ["C", 0.6667, 0.1667, 0.3723], ["C", 0.8333, 0.5, 0.3723], ["C", 0.0, 0.8333, 0.3723], ["C", 0.0, 0.3333, 0.3723], ["H", 0.1667, 0.6667, 0.3484], ["H", 0.3333, 0.0, 0.3484], ["H", 0.1667, 0.1667, 0.3484], ["H", 0.3333, 0.5, 0.3484], ["H", 0.5, 0.8333, 0.3484], ["H", 0.5, 0.3333, 0.3484], ["H", 0.6667, 0.6667, 0.3484], ["H", 0.8333, 0.0, 0.3484], ["H", 0.6667, 0.1667, 0.3484], ["H", 0.8333, 0.5, 0.3484], ["H", 0.0, 0.8333, 0.3484], ["H", 0.0, 0.3333, 0.3484], ["Si", 0.9993, 0.4998, 0.0012], ["Si", 0.1628, 0.8307, 0.0006], ["Si", 0.0015, 0.0015, 0.9995], ["Si", 0.1673, 0.3323, 0.0037], ["Si", 0.3302, 0.6671, 0.9994], ["Si", 0.3303, 0.1693, 0.0012], ["Si", 0.4962, 0.4973, 0.001], ["Si", 0.6675, 0.8288, 0.9982], ["Si", 0.5017, 0.9992, 0.9993], ["Si", 0.6643, 0.3334, 0.9987], ["Si", 0.8374, 0.67, 0.9987], ["Si", 0.8291, 0.1627, 0.9997], ["C", 0.166, 0.6663, 0.0145], ["C", 0.3326, 0.9997, 0.0125], ["C", 0.165, 0.1653, 0.0158], ["C", 0.3332, 0.5035, 0.0146], ["C", 0.5002, 0.8314, 0.0126], ["C", 0.4989, 0.3331, 0.0147], ["C", 0.6668, 0.664, 0.0131], ["C", 0.8315, 0.9968, 0.013], ["C", 0.665, 0.1665, 0.0137], ["C", 0.8329, 0.5004, 0.0129], ["C", 0.0002, 0.8344, 0.0142], ["C", 0.9977, 0.3319, 0.0142], ["Si", 0.1666, 0.6665, 0.0564], ["Si", 0.3332, 0.0001, 0.0557], ["Si", 0.1662, 0.1657, 0.0569], ["Si", 0.3338, 0.5015, 0.0565], ["Si", 0.5003, 0.8328, 0.0555], ["Si", 0.5001, 0.3333, 0.0563], ["Si", 0.667, 0.6663, 0.0556], ["Si", 0.8326, 0.9989, 0.0555], ["Si", 0.6662, 0.1666, 0.0557], ["Si", 0.8329, 0.5, 0.0556], ["Si", 0.9998, 0.8334, 0.056], ["Si", 0.9989, 0.3328, 0.0564], ["C", 0.1667, 0.5, 0.07], ["C", 0.3333, 0.8333, 0.07], ["C", 0.1667, 1.0, 0.07], ["C", 0.3333, 0.3333, 0.07], ["C", 0.5, 0.6667, 0.07], ["C", 0.5, 0.1667, 0.07], ["C", 0.6667, 0.5, 0.07], ["C", 0.8333, 0.8333, 0.07], ["C", 0.6667, 1.0, 0.07], ["C", 0.8333, 0.3333, 0.07], ["C", 0.0, 0.6667, 0.07], ["C", 0.0, 0.1667, 0.07], ["Si", 0.1667, 0.5, 0.1122], ["Si", 0.3333, 0.8333, 0.1122], ["Si", 0.1667, 1.0, 0.1122], ["Si", 0.3333, 0.3333, 0.1122], ["Si", 0.5, 0.6667, 0.1122], ["Si", 0.5, 0.1667, 0.1122], ["Si", 0.6667, 0.5, 0.1122], ["Si", 0.8333, 0.8333, 0.1122], ["Si", 0.6667, 1.0, 0.1122], ["Si", 0.8333, 0.3333, 0.1122], ["Si", 0.0, 0.6667, 0.1122], ["Si", 0.0, 0.1667, 0.1122], ["C", 0.1667, 0.6667, 0.1263], ["C", 0.3333, 0.0, 0.1263], ["C", 0.1667, 0.1667, 0.1263], ["C", 0.3333, 0.5, 0.1263], ["C", 0.5, 0.8333, 0.1263], ["C", 0.5, 0.3333, 0.1263], ["C", 0.6667, 0.6667, 0.1263], ["C", 0.8333, 0.0, 0.1263], ["C", 0.6667, 0.1667, 0.1263], ["C", 0.8333, 0.5, 0.1263], ["C", 0.0, 0.8333, 0.1263], ["C", 0.0, 0.3333, 0.1263], ["Si", 0.1667, 0.6667, 0.1684], ["Si", 0.3333, 0.0, 0.1684], ["Si", 0.1667, 0.1667, 0.1684], ["Si", 0.3333, 0.5, 0.1684], ["Si", 0.5, 0.8333, 0.1684], ["Si", 0.5, 0.3333, 0.1684], ["Si", 0.6667, 0.6667, 0.1684], ["Si", 0.8333, 0.0, 0.1684], ["Si", 0.6667, 0.1667, 0.1684], ["Si", 0.8333, 0.5, 0.1684], ["Si", 0.0, 0.8333, 0.1684], ["Si", 0.0, 0.3333, 0.1684], ["C", 1.0, 0.5, 0.1823], ["C", 0.1667, 0.8333, 0.1823], ["C", 0.0, 0.0, 0.1823], ["C", 0.1667, 0.3333, 0.1823], ["C", 0.3333, 0.6667, 0.1823], ["C", 0.3333, 0.1667, 0.1823], ["C", 0.5, 0.5, 0.1823], ["C", 0.6667, 0.8333, 0.1823], ["C", 0.5, 1.0, 0.1823], ["C", 0.6667, 0.3333, 0.1823], ["C", 0.8333, 0.6667, 0.1823], ["C", 0.8333, 0.1667, 0.1823], ["Si", 1.0, 0.5, 0.2245], ["Si", 0.1667, 0.8333, 0.2245], ["Si", 0.0, 0.0, 0.2245], ["Si", 0.1667, 0.3333, 0.2245], ["Si", 0.3333, 0.6667, 0.2245], ["Si", 0.3333, 0.1667, 0.2245], ["Si", 0.5, 0.5, 0.2245], ["Si", 0.6667, 0.8333, 0.2245], ["Si", 0.5, 1.0, 0.2245], ["Si", 0.6667, 0.3333, 0.2245], ["Si", 0.8333, 0.6667, 0.2245], ["Si", 0.8333, 0.1667, 0.2245], ["C", 0.1667, 0.6667, 0.2385], ["C", 0.3333, 0.0, 0.2385], ["C", 0.1667, 0.1667, 0.2385], ["C", 0.3333, 0.5, 0.2385], ["C", 0.5, 0.8333, 0.2385], ["C", 0.5, 0.3333, 0.2385], ["C", 0.6667, 0.6667, 0.2385], ["C", 0.8333, 0.0, 0.2385], ["C", 0.6667, 0.1667, 0.2385], ["C", 0.8333, 0.5, 0.2385], ["C", 0.0, 0.8333, 0.2385], ["C", 0.0, 0.3333, 0.2385], ["H", 0.1667, 0.6667, 0.2624], ["H", 0.3333, 0.0, 0.2624], ["H", 0.1667, 0.1667, 0.2624], ["H", 0.3333, 0.5, 0.2624], ["H", 0.5, 0.8333, 0.2624], ["H", 0.5, 0.3333, 0.2624], ["H", 0.6667, 0.6667, 0.2624], ["H", 0.8333, 0.0, 0.2624], ["H", 0.6667, 0.1667, 0.2624], ["H", 0.8333, 0.5, 0.2624], ["H", 0.0, 0.8333, 0.2624], ["H", 0.0, 0.3333, 0.2624], ["O", 0.3329, 0.6623, 0.6479], ["Lu", 0.5544, 0.8324, 0.8433], ["O", 0.669, 0.8242, 0.6469], ["Lu", 0.3267, 0.8216, 0.6755], ["O", 0.1028, 0.1598, 0.7224], ["Lu", 0.2152, 0.4844, 0.6814], ["O", 0.773, 0.2006, 0.8329], ["O", 0.446, 0.3369, 0.9146], ["O", 0.8321, 0.1662, 0.9637], ["O", 0.048, 0.0378, 0.8962], ["O", 0.5499, 0.7329, 0.7379], ["O", 0.1203, 0.6358, 0.9065], ["Lu", 0.9392, 0.8916, 0.8601], ["O", 0.3311, 0.3324, 0.815], ["O", 0.1825, 0.8666, 0.6494], ["O", 0.1111, 0.576, 0.8347], ["Lu", 0.344, 0.962, 0.8742], ["Lu", 0.9736, 0.1541, 0.6811], ["O", 0.2804, 0.9796, 0.9177], ["O", 0.6663, 0.5926, 0.6908], ["O", 0.148, 0.807, 0.9638], ["Lu", 0.0743, 0.6667, 0.7378], ["O", 0.2859, 0.4204, 0.7566], ["O", 0.414, 0.9114, 0.8323], ["O", 0.3977, 0.6168, 0.848], ["Lu", 0.2361, 0.4685, 0.8161], ["O", 0.8622, 0.5757, 0.7228], ["O", 0.7788, 0.7061, 0.8325], ["Al", 0.4911, 0.2859, 0.8797], ["O", 0.5116, 0.6518, 0.9111], ["O", 0.7887, 0.9735, 0.858], ["O", 0.3196, 0.6595, 0.7861], ["O", 0.6636, 0.3414, 0.6463], ["Lu", 0.8771, 0.0893, 0.812], ["Lu", 0.0564, 0.9791, 0.7514], ["Al", 0.2212, 0.1887, 0.837], ["O", 0.5041, 0.9943, 0.9625], ["O", 0.1789, 0.3333, 0.9676], ["O", 0.8242, 0.6647, 0.6452], ["Lu", 0.3855, 0.4851, 0.8822], ["O", 0.8478, 0.6853, 0.9622], ["Al", 0.6656, 0.6679, 0.6577], ["Lu", 0.0056, 0.3232, 0.9417], ["O", 0.6587, 0.8075, 0.9613], ["O", 0.5722, 0.1903, 0.8917], ["O", 0.0041, 0.5111, 0.6485], ["O", 0.5089, 0.5085, 0.6445], ["Lu", 0.8858, 0.4096, 0.8139], ["O", 0.3448, 0.4043, 0.6992], ["Lu", 0.6651, 0.6151, 0.9341], ["Lu", 0.7337, 0.132, 0.8764], ["Lu", 0.044, 0.3052, 0.751], ["O", 0.478, 0.9567, 0.7075], ["O", 0.0166, 0.0074, 0.9637], ["Lu", 0.7365, 0.3516, 0.7458], ["O", 0.0264, 0.3132, 0.8018], ["O", 0.8935, 0.0788, 0.7641], ["O", 0.1891, 0.8553, 0.7677], ["Al", 0.2999, 0.2775, 0.7288], ["O", 0.5579, 0.5848, 0.7832], ["O", 0.1729, 0.3, 0.8587], ["O", 0.1451, 0.3205, 0.6477], ["O", 0.6516, 0.331, 0.9627], ["Al", 0.0796, 0.2126, 0.8909], ["O", 0.2089, 0.3453, 0.9156], ["O", 0.2142, 0.6569, 0.7075], ["O", 0.6809, 0.3073, 0.6994], ["O", 0.3385, 0.15, 0.7024], ["O", 0.829, 0.1665, 0.6476], ["Lu", 0.508, 0.8249, 0.9328], ["O", 0.821, 0.7043, 0.8945], ["Al", 0.4196, 0.6088, 0.7622], ["O", 0.5953, 0.1209, 0.7564], ["O", 0.4931, 0.9912, 0.6462], ["Al", 0.3238, 0.3351, 0.9449], ["Al", 0.055, 0.6287, 0.8685], ["O", 0.8498, 0.7841, 0.7671], ["Lu", 0.3759, 0.0315, 0.7382], ["O", 0.0164, 0.5074, 0.9637], ["Al", 0.1527, 0.664, 0.9449], ["Lu", 0.4947, 0.3458, 0.6793], ["Lu", 0.6854, 0.6244, 0.7357], ["Al", 0.7235, 0.7365, 0.7968], ["O", 0.0169, 0.3496, 0.7048], ["O", 0.9323, 0.2372, 0.8989], ["O", 0.8682, 0.5126, 0.8594], ["Lu", 0.0555, 0.8983, 0.9309], ["O", 0.5696, 0.4584, 0.8649], ["O", 0.5404, 0.389, 0.7385], ["O", 0.7757, 0.0483, 0.7048], ["O", 0.6769, 0.8735, 0.8015], ["O", 0.1264, 0.9001, 0.7097], ["Lu", 0.4861, 0.3517, 0.7847], ["Al", 0.7532, 0.5849, 0.8621], ["Lu", 0.4818, 0.1551, 0.9375], ["O", 0.3308, 0.1656, 0.6476], ["O", 0.3278, 0.1861, 0.9644], ["Lu", 0.6662, 0.9671, 0.7447], ["O", 0.5291, 0.9222, 0.8893], ["O", 0.7023, 0.4012, 0.7921], ["Lu", 0.8388, 0.5073, 0.676], ["O", 0.2914, 0.1596, 0.7609], ["O", 0.9648, 0.4599, 0.7635], ["O", 0.056, 0.0434, 0.8247], ["O", 0.119, 0.8138, 0.8584], ["Al", 0.1905, 0.0179, 0.6736], ["O", 0.0324, 0.0135, 0.6519], ["Lu", 0.6534, 0.1176, 0.6787], ["O", 0.315, 0.676, 0.9612], ["O", 0.3421, 0.1567, 0.8587], ["O", 0.4778, 0.486, 0.9642], ["Lu", 0.233, 0.777, 0.8084]]}, "definitions": "The barrier for holes is the channel's valence edge less the insulator's, and that for electrons is the insulator's conduction edge less the channel's. By our own rule, the glass's valence edge passes over one filled level for every 20 anions, which in oxides usually puts it 0.2 to 0.7 eV under the highest, and with nitrogen can put it further. Its conduction edge passes over up to as many empty levels that are spread over fewer than ten atoms.", "run_times": ["r²SCAN and HSE06 on the channel's crystal (8 atoms): 8 s on 16 vCPUs (Intel Xeon).", "melt, quench and vibrations of the glass with PET-MAD, 6 runs (100 atoms): 756 to 827 s each on 4 vCPUs (Intel Xeon).", "r²SCAN relaxation of the glass in the DFT code, 6 runs (100 atoms): 204 to 992 s each on 16 vCPUs (AMD EPYC, Intel Xeon).", "levels of the glass in the DFT code, once with HSE06 and twice with dielectric-dependent PBE0, 6 runs (100 atoms): 397 to 577 s each on 16 vCPUs (AMD EPYC).", "melt and quench of the insulator on the channel with PET-MAD, 10 runs (280 atoms): 597 to 1,494 s each on 16 vCPUs (AMD EPYC, Intel Xeon).", "r²SCAN relaxation of the stack in the DFT code, 10 runs (376 atoms): 216 to 457 s each on 16 vCPUs (AMD EPYC, Intel Xeon)."]}